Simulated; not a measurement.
{"formula": "La2TaS6", "space_group": "P2_1/c", "property": "plasma frequency and Fermi velocity", "method": {"name": "r²SCAN", "program": "The DFT code and BoltzTraP2 26.3.1", "known_error": "In our tests on 28 metals, its plasma frequencies missed the measured ones by 13% in the median and were mostly too high, most of all in the magnets Fe and FeSn, at 1.7 and 2.6 times the measured."}, "notes": ["BoltzTraP2 interpolated the bands from 1054 irreducible k-points. The sums over the Fermi surface are at 300 K, without spin–orbit coupling. The plasma frequency is Drude's, unscreened. All electrons are taken to have one mean free path λ, which isn't calculated. Correlations that make electrons heavier are left out."], "values": {"plasma_frequency_eV": 1.62, "rms_fermi_velocity_1e5_m_per_s": 2.32, "resistivity_times_mean_free_path_1e-16_ohm_m2": 45.7, "lowest_plasma_frequency_eV": 1.08, "highest_plasma_frequency_eV": 2.33, "resistivity_times_mean_free_path_along_best_axis_1e-16_ohm_m2": 22.8, "resistivity_times_mean_free_path_along_worst_axis_1e-16_ohm_m2": 92.2}, "structure": {"cell": {"a": 6.122, "b": 7.596, "c": 10.731, "beta": 122.4}, "sites": [["La", "4e", 0.2918, 0.1097, 0.7417], ["Ta", "2a", 0, 0, 0], ["S", "4e", 0.1667, 0.0253, 0.2611], ["S", "4e", 0.2044, 0.7096, 0.0488], ["S", "4e", 0.3816, 0.1611, 0.0468]], "relaxed_in": "r²SCAN", "starting_structure": "a calculated one from the Alexandria database"}, "ground_state": {"method": "r²SCAN", "program": "dft", "energy_above_hull_meV_per_atom": 78, "magnetic_order": "none"}, "notes_on_the_results": {"notes": ["The plasma frequency is 2.33 eV along a, 1.15 normal to the ab plane and 1.08 along b, with a root mean square of 1.62. On their own k-mesh, these sums have 0.44 states per eV and atom at the Fermi level.", "The resistivity times λ is 22.8 × 10⁻¹⁶ Ω m² along a, 91.3 normal to the ab plane and 92.2 along b, with a harmonic mean of 45.7."]}, "run_times": {"this_property": ["r²SCAN single point with band energies, 7 runs (18 atoms, 120 k-points): from 28 s (bands at 63 k-points) to 1.8 min (bands at 320 k-points) on 16 vCPUs, summing to 7.0 min.", "BoltzTraP2, band interpolation and Boltzmann transport, 4 runs (18 atoms, 6 bands): from 2 s (63 irreducible k-points) to 6 s (1,054 irreducible k-points) on 4 vCPUs (AMD EPYC), summing to 14 s.", "Together these used 1.9 vCPU-hours."]}}